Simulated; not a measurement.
{"material": "amorphous SiO₂/largely crystalline HfO₂ with an oxide layer of 50% V and 50% Zr", "family": "dipole layers between amorphous silica and largely crystalline hafnia", "design": {"dopant": "V", "codopant": "Zr", "share": 50}, "added_cations_1e14_per_cm2": {"V": 3.63, "Zr": 3.63}, "method": "Learned potentials made this structure. NEP89 quenched the two films, and PET-MAD relaxed them, and then, with every mass set to 25 u, melted the middle of the stack at 5000 K, held it at 3200 K for 4.5 ps, cooled it to 1400 K in 9 ps and then to 100 K, and relaxed it. r²SCAN at 500 eV (PAW, Γ point, dipole correction) then relaxed it for up to 12 steps, towards 0.12 eV/Å. Atoms tagged 0 stayed where the potentials put them, and those tagged 2 moved as one body. The undoped stacks' and crystalline oxides' values were calculated beforehand in the DFT code, with the same PAW files. A threshold shift is the vacuum step of a blank, which is the same stack with a layer of HfO₂, less this stack's.", "check_against_measurements": "This method missed its check: for six elements, differences between mean shifts were 0.32 V off, where 0.25 was allowed and predicting no change gives 0.44. That supports a large change's direction, and not its size. The other quantities are unchecked. No measured shift was compared for V. No measured shift was compared for Zr.", "limits": "There is no silicon channel, gate metal or fixed charge, and the layer was put at the interface by hand. The potentials have no explicit long-range electrostatics. PET-MAD's energies favour large dipoles more than r²SCAN's do, so it probably exaggerates differences between layers. The slab's free faces can set its gap. The melt's height is fixed by an assumed volume for each oxide, which the added thickness mostly repeats.", "note": "This is one small glass. Its step scatters from glass to glass by 0.6 to 1.2 V, depending on the layer, so only the mean of many is a prediction. A state's shares are as the DFT code divides it among the atoms, and another division would give other shares.", "zero_of_the_shifts": "The blank only adds HfO₂ to HfO₂, which should shift nothing, yet its vacuum step lies 0.26 ± 0.05 V from that of the stack with no layer, for an unknown cause. So the zero of these shifts is unsure by about that much, and those from the blank were mostly more negative than the measured ones. This layer's mean shift is negative from the blank and positive from the stack with no layer, so the calculation doesn't show which way it moves a threshold.", "threshold_shift_of_all_cells_V": {"mean": -0.211, "standard_error": 0.069, "cells": 127, "mean_from_the_stack_with_no_layer": 0.052}, "r2SCAN": {"vacuum_step_hafnia_less_silica_eV": -1.837, "slab_gap_eV": 2.729, "highest_filled_state_shares": {"O": 0.93, "Si": 0.0, "Hf": 0.02, "V": 0.01, "Zr": 0.05}, "lowest_empty_state_shares": {"O": 0.26, "Si": 0.01, "Hf": 0.03, "V": 0.68, "Zr": 0.02}, "threshold_shift_V": 0.782, "largest_force_left_eV_per_angstrom": 0.068, "dopants": {"V": {"effective_coordination_number": 4.0, "oxygen_bond_angstrom": 1.715, "share_of_its_oxygens_on_Si": 0.29, "share_of_its_oxygens_on_Hf": 0.35}, "Zr": {"effective_coordination_number": 5.57, "oxygen_bond_angstrom": 2.102, "share_of_its_oxygens_on_Si": 0.1, "share_of_its_oxygens_on_Hf": 0.67}}, "Si_O_Si_bridges": 43, "oxygens_on_one_Si": 10, "O_O_bonds": 0}, "structure_from_the_learned_potentials": {"cell_angstrom": [10.5, 10.5, 30.0], "elements": "O Si O O O Si Si Si Si O O Si O O Si O O Si O O O Si O O O O O Si Si Si O O O O O Si O Si O Si O O O Si Si O O O Si Si O O Si O Si O O O O O O Si O O Si O O O O O O Si Hf O O Hf O Hf O Hf O O Hf O Hf O O O O O Hf Hf Hf O O Hf O O O Hf O Hf O Hf O O O O Hf Hf Hf Hf O Hf O O O Hf O O O O O Hf O Hf O O O O Hf O O O O Hf O O O O O Hf O O V O O O Zr O Zr V V O Zr O O O Zr O O O V O O O O O O O", "tags": "00010110100001111010110111100011010001011100000110011110100001100101011122221121112222111111222122112222111122111222211221212211111221112122221111111111111111111111111111", "positions_angstrom": [[9.705, 2.914, 5.513], [5.353, 4.503, 6.924], [2.316, 9.972, 6.038], [6.059, 3.649, 10.896], [0.91, 6.389, 7.854], [8.342, 6.654, 14.257], [5.257, 10.227, 11.901], [0.956, 6.766, 6.255], [1.672, 8.415, 11.144], [6.154, 0.969, 8.12], [7.594, 1.298, 5.952], [10.492, 2.656, 8.664], [0.578, 3.699, 7.568], [7.896, 8.355, 10.526], [5.066, 2.426, 11.359], [1.238, 7.474, 9.911], [2.104, 9.848, 10.425], [9.18, 1.547, 6.29], [5.152, 9.949, 10.288], [6.654, 5.392, 6.545], [0.584, 5.422, 11.818], [3.403, 10.358, 14.37], [1.204, 1.643, 9.042], [0.041, 1.095, 12.64], [8.034, 7.178, 12.776], [5.969, 1.198, 11.969], [9.796, 5.908, 14.447], [7.882, 5.614, 7.55], [3.874, 9.891, 6.575], [2.011, 6.292, 9.04], [8.36, 7.947, 15.189], [6.408, 6.189, 10.224], [5.508, 2.968, 6.407], [2.58, 7.344, 11.981], [10.183, 0.298, 5.94], [0.75, 9.684, 6.504], [4.953, 0.424, 5.872], [7.846, 6.895, 9.862], [9.308, 1.839, 7.888], [2.178, 5.737, 11.807], [10.095, 0.052, 10.334], [4.02, 2.77, 12.526], [0.666, 5.363, 5.432], [6.073, 1.426, 6.554], [3.725, 6.947, 6.737], [9.153, 5.271, 6.706], [5.13, 4.514, 8.545], [2.504, 5.266, 10.216], [9.851, 4.677, 11.112], [10.303, 4.247, 6.247], [4.221, 5.457, 6.28], [10.119, 3.557, 9.958], [0.986, 0.075, 9.461], [8.616, 9.851, 12.528], [6.278, 4.664, 9.67], [3.804, 10.355, 8.139], [9.299, 3.718, 12.355], [2.442, 7.147, 5.801], [4.506, 8.368, 6.5], [0.769, 9.697, 8.137], [0.193, 8.203, 6.038], [7.667, 8.607, 12.113], [6.174, 9.045, 12.513], [7.91, 7.113, 8.201], [4.909, 0.551, 9.089], [0.487, 8.901, 12.156], [7.689, 4.542, 8.772], [4.422, 1.867, 9.941], [3.37, 6.848, 8.333], [4.282, 9.204, 15.127], [8.985, 5.905, 10.502], [10.062, 10.212, 11.918], [0.942, 6.649, 24.13], [0.933, 2.647, 22.562], [0.941, 5.172, 22.746], [4.439, 1.395, 24.142], [9.457, 6.679, 20.104], [10.014, 0.612, 18.601], [2.691, 5.499, 24.562], [1.12, 2.768, 20.479], [6.078, 3.84, 20.884], [3.021, 9.931, 17.127], [6.189, 4.058, 23.036], [6.191, 0.247, 24.568], [0.938, 1.392, 24.142], [7.937, 10.426, 22.748], [6.18, 1.394, 20.621], [2.785, 3.771, 21.032], [2.661, 8.685, 20.787], [1.394, 5.354, 16.329], [5.898, 5.077, 19.247], [4.367, 2.47, 20.347], [7.94, 6.648, 24.133], [4.436, 7.896, 22.554], [0.939, 10.427, 22.74], [9.846, 5.028, 19.049], [2.688, 2.689, 24.516], [7.935, 2.648, 22.556], [9.016, 2.127, 14.658], [7.702, 8.981, 16.709], [6.192, 7.938, 24.51], [7.939, 1.397, 24.14], [4.44, 10.423, 22.753], [2.689, 4.057, 23.04], [1.093, 3.941, 18.831], [2.971, 3.44, 16.617], [4.772, 1.295, 18.532], [1.23, 6.407, 19.032], [6.189, 9.31, 23.038], [9.688, 9.313, 23.026], [6.202, 0.016, 19.095], [3.167, 3.395, 14.225], [4.799, 8.973, 18.667], [4.44, 6.643, 24.137], [2.683, 7.941, 24.507], [9.682, 2.693, 24.518], [7.935, 7.898, 22.547], [0.801, 8.037, 20.178], [7.771, 8.913, 18.702], [9.69, 5.503, 24.56], [4.439, 5.172, 22.747], [9.647, 9.108, 20.934], [9.69, 7.944, 24.497], [4.502, 7.903, 20.34], [4.436, 2.644, 22.557], [2.688, 9.309, 23.032], [4.282, 3.838, 18.862], [9.985, 1.482, 20.378], [6.378, 6.697, 20.302], [6.182, 9.207, 20.862], [7.974, 7.967, 20.469], [9.691, 0.249, 24.558], [6.19, 5.497, 24.561], [7.852, 4.202, 19.117], [5.943, 5.42, 17.239], [7.956, 2.572, 20.395], [2.685, 0.246, 24.561], [4.037, 6.233, 19.374], [7.939, 5.176, 22.745], [0.942, 7.898, 22.544], [6.186, 2.689, 24.511], [9.688, 4.06, 23.041], [6.722, 0.189, 16.821], [9.341, 5.789, 17.227], [6.174, 4.666, 15.743], [3.395, 7.13, 16.94], [1.057, 3.095, 14.083], [0.43, 7.825, 16.23], [8.179, 1.736, 16.498], [1.823, 10.002, 14.604], [1.127, 9.699, 16.439], [10.102, 2.571, 13.45], [4.305, 8.511, 16.802], [5.935, 8.004, 16.632], [3.084, 1.605, 17.405], [4.744, 4.479, 14.914], [9.501, 2.488, 17.642], [7.238, 5.553, 14.688], [2.691, 5.174, 18.059], [3.889, 10.284, 12.8], [1.108, 1.073, 17.351], [7.947, 1.099, 18.899], [0.012, 6.208, 16.038], [3.54, 1.371, 15.051], [9.356, 10.343, 16.676], [9.744, 3.924, 20.862], [0.538, 9.324, 18.667], [2.537, 1.612, 19.641], [2.8, 4.989, 13.059], [6.758, 3.121, 16.112]]}, "structure_after_r2SCAN": {"cell_angstrom": [10.5, 10.5, 30.0], "elements": "O Si O O O Si Si Si Si O O Si O O Si O O Si O O O Si O O O O O Si Si Si O O O O O Si O Si O Si O O O Si Si O O O Si Si O O Si O Si O O O O O O Si O O Si O O O O O O Si Hf O O Hf O Hf O Hf O O Hf O Hf O O O O O Hf Hf Hf O O Hf O O O Hf O Hf O Hf O O O O Hf Hf Hf Hf O Hf O O O Hf O O O O O Hf O Hf O O O O Hf O O O O Hf O O O O O Hf O O V O O O Zr O Zr V V O Zr O O O Zr O O O V O O O O O O O", "tags": "00010110100001111010110111100011010001011100000110011110100001100101011122221121112222111111222122112222111122111222211221212211111221112122221111111111111111111111111111", "positions_angstrom": [[9.705, 2.914, 5.513], [5.353, 4.503, 6.924], [2.316, 9.972, 6.038], [6.096, 3.658, 10.878], [0.91, 6.389, 7.854], [8.571, 6.702, 14.166], [5.314, 10.258, 11.845], [0.956, 6.766, 6.255], [1.682, 8.434, 11.124], [6.154, 0.969, 8.12], [7.594, 1.298, 5.952], [10.492, 2.656, 8.664], [0.578, 3.699, 7.568], [7.894, 8.395, 10.494], [5.108, 2.444, 11.342], [1.239, 7.48, 9.906], [2.111, 9.864, 10.408], [9.18, 1.547, 6.29], [5.212, 9.938, 10.25], [6.654, 5.392, 6.545], [0.628, 5.449, 11.764], [3.461, 10.489, 14.23], [1.204, 1.643, 9.042], [0.093, 1.139, 12.574], [8.104, 7.245, 12.739], [6.036, 1.22, 11.926], [10.082, 6.062, 14.234], [7.882, 5.614, 7.55], [3.874, 9.891, 6.575], [2.011, 6.292, 9.04], [8.592, 7.949, 15.161], [6.42, 6.203, 10.22], [5.508, 2.968, 6.407], [2.611, 7.387, 11.954], [10.183, 0.298, 5.94], [0.75, 9.684, 6.504], [4.953, 0.424, 5.872], [7.849, 6.924, 9.852], [9.308, 1.839, 7.888], [2.216, 5.779, 11.774], [10.091, 0.047, 10.308], [4.094, 2.835, 12.512], [0.666, 5.363, 5.432], [6.073, 1.426, 6.554], [3.725, 6.947, 6.737], [9.153, 5.271, 6.706], [5.13, 4.514, 8.545], [2.54, 5.275, 10.201], [9.882, 4.723, 11.069], [10.303, 4.247, 6.247], [4.221, 5.457, 6.28], [10.131, 3.576, 9.942], [0.988, 0.08, 9.449], [8.642, 9.902, 12.512], [6.286, 4.679, 9.66], [3.804, 10.355, 8.139], [9.346, 3.776, 12.324], [2.442, 7.147, 5.801], [4.506, 8.368, 6.5], [0.769, 9.697, 8.137], [0.193, 8.203, 6.038], [7.699, 8.658, 12.078], [6.21, 9.086, 12.503], [7.91, 7.113, 8.201], [4.909, 0.551, 9.089], [0.499, 8.923, 12.142], [7.689, 4.542, 8.772], [4.425, 1.855, 9.957], [3.37, 6.848, 8.333], [4.327, 9.288, 14.932], [9.006, 5.948, 10.481], [10.088, 10.243, 11.895], [1.179, 6.932, 23.91], [1.17, 2.93, 22.342], [1.178, 5.455, 22.526], [4.677, 1.678, 23.923], [9.691, 6.938, 19.898], [10.183, 0.744, 18.517], [2.928, 5.782, 24.343], [1.36, 3.004, 20.267], [6.318, 4.107, 20.681], [3.162, 10.061, 16.954], [6.426, 4.341, 22.816], [6.428, 0.53, 24.349], [1.175, 1.675, 23.922], [8.174, 10.709, 22.528], [6.398, 1.662, 20.404], [3.007, 4.052, 20.804], [2.893, 8.92, 20.571], [1.728, 5.509, 16.087], [6.142, 5.331, 19.047], [4.592, 2.728, 20.14], [8.177, 6.931, 23.913], [4.673, 8.179, 22.335], [1.177, 10.71, 22.521], [10.106, 5.272, 18.867], [2.925, 2.972, 24.297], [8.172, 2.932, 22.337], [9.123, 2.248, 14.581], [7.876, 9.167, 16.519], [6.429, 8.221, 24.29], [8.176, 1.68, 23.921], [4.678, 10.706, 22.534], [2.927, 4.34, 22.821], [1.328, 4.16, 18.616], [3.192, 3.552, 16.448], [4.942, 1.499, 18.359], [1.477, 6.604, 18.875], [6.426, 9.593, 22.818], [9.926, 9.596, 22.807], [6.382, 0.242, 18.893], [3.292, 3.531, 14.207], [5.006, 9.18, 18.459], [4.677, 6.926, 23.918], [2.92, 8.224, 24.288], [9.919, 2.976, 24.299], [8.172, 8.181, 22.328], [1.037, 8.244, 19.993], [7.977, 9.103, 18.483], [9.928, 5.786, 24.34], [4.676, 5.455, 22.527], [9.876, 9.401, 20.693], [9.927, 8.227, 24.278], [4.732, 8.134, 20.139], [4.673, 2.928, 22.338], [2.925, 9.592, 22.813], [4.552, 4.078, 18.65], [10.195, 1.741, 20.214], [6.622, 6.954, 20.092], [6.412, 9.466, 20.65], [8.209, 8.213, 20.265], [9.928, 0.532, 24.338], [6.427, 5.78, 24.341], [8.09, 4.447, 18.914], [6.163, 5.682, 17.035], [8.183, 2.828, 20.181], [2.922, 0.53, 24.342], [4.275, 6.45, 19.219], [8.176, 5.459, 22.525], [1.179, 8.181, 22.324], [6.424, 2.972, 24.292], [9.925, 4.343, 22.822], [6.89, 0.378, 16.68], [9.667, 5.884, 16.995], [6.364, 4.785, 15.614], [3.608, 7.26, 16.797], [1.169, 3.141, 14.003], [0.729, 7.954, 16.052], [8.341, 1.922, 16.437], [1.878, 10.194, 14.458], [1.212, 9.875, 16.291], [10.21, 2.639, 13.369], [4.456, 8.672, 16.609], [6.101, 8.233, 16.398], [3.26, 1.707, 17.222], [4.951, 4.638, 14.746], [9.722, 2.636, 17.536], [7.576, 5.5, 14.593], [2.938, 5.376, 17.895], [3.91, 10.379, 12.665], [1.287, 1.228, 17.293], [8.15, 1.285, 18.733], [0.324, 6.339, 15.812], [3.677, 1.466, 14.957], [9.55, 10.501, 16.522], [9.986, 4.188, 20.655], [0.733, 9.454, 18.46], [2.775, 1.818, 19.521], [2.856, 5.07, 13.036], [6.844, 3.248, 16.135]]}, "run_times": ["melt and quench of 2 cells with the learned potential PET-MAD, 64 runs (170 atoms): 2,926 to 6,431 s each on 4 vCPUs (AMD EPYC, Intel Xeon).", "r²SCAN relaxation, 128 runs (170 atoms): 110 to 1,240 s each on 16 vCPUs (AMD EPYC, Intel Xeon).", "HSE06 single point, 3 runs (170 atoms): 637 to 2,384 s each on 16 vCPUs (AMD EPYC, Intel Xeon)."]}